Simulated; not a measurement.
{"formula": "Zn2SiO4", "space_group": "Pnma", "property": "band gap", "method": {"name": "HSE06, without phonons or spin–orbit coupling, but for the values that name the coupling", "program": "dft", "known_error": "In our tests on crystals other than halides to which it gave 4 to 6 eV, HSE06 missed 14 measured band gaps by 0.4 eV on average, nearly always too narrow, and 28 edges of absorption by as much, either way."}, "notes": ["The remaining notes are on the crystal's structure and ground state.", "A crystal with this formula and space group has been made, but this one began from another, predicted structure, and needn't have the same arrangement of atoms."], "caution": "The crystal's structure or ground state is in some doubt; see the notes after the results.", "structure": {"cell": {"a": 10.255, "b": 6.011, "c": 4.787}, "sites": [["Zn", "4a", 0, 0, 0], ["Zn", "4c", 0.2199, 0.25, 0.4844], ["Si", "4c", 0.404, 0.25, 0.9265], ["O", "4c", 0.0518, 0.25, 0.7176], ["O", "4c", 0.4071, 0.25, 0.265], ["O", "8d", 0.1646, 0.5328, 0.2803]], "relaxed_in": "r²SCAN", "starting_structure": "a calculated one from the Materials Project"}, "values": {"band_gap_eV": 4.68, "gap_type": "direct", "valence_top_at": "Γ", "conduction_bottom_at": "Γ", "least_direct_gap_eV": 4.68, "band_gap_with_spin_orbit_eV": 4.68}, "measured": ["Measured on Zn2SiO4 (willemite, R-3): band gap 5.4 eV."], "ground_state": {"method": "r²SCAN", "program": "dft", "energy_above_hull_meV_per_atom": 63, "band_gap_eV": 3.43, "magnetic_order": "none"}, "notes_on_the_results": {"notes": ["Spin–orbit coupling doesn't change the gap in r²SCAN on this structure, and so is taken not to change HSE06's.", "The remaining notes are on the crystal's structure and ground state.", "The crystal lies 63 meV per atom above another structure of this formula, a measured one (COD 9007627) in space group R-3."]}, "run_times": {"this_property": ["HSE06 single point with band energies (28 atoms, 16 k-points, bands at 4 k-points): 17 s on 16 vCPUs (Intel Xeon).", "r²SCAN+SOC single point with band energies (28 atoms, 36 k-points, with a search for the band edges over many further k-points): 21 s on 16 vCPUs (Intel Xeon).", "Together these used 10 vCPU-minutes.", "Of these, the runs added for a study of the band edges with spin–orbit coupling (methods run: r²SCAN+SOC) used 5.6 vCPU-minutes.", "A calculation may also rest on runs that weren't added for it."]}}